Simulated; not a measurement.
{"formula": "SrCa3IrO6", "space_group": "C2", "property": "magnetic ordering temperature, exchange couplings and magnons", "method": {"name": "r²SCAN fit to collinear orders' energies, with a classical Monte Carlo", "program": "The DFT code and UppASD 6.0.2", "known_error": "On insulators in our tests, it came within a quarter of the measured ordering temperature for 8 of 17, and was mostly too high."}, "notes": ["These values belong to the calculated collinear order, which may well not be the real one, and another order would have others.", "The couplings are from the energies of collinear orders, with the relaxed crystal held. 21 runs were made, in cells of up to 44 atoms. The k-meshes have 36 to 75 points.", "The magnons are from linear spin-wave theory without anisotropy.", "The Curie–Weiss temperature is much rougher than an ordering temperature, and can have the wrong sign where couplings compete.", "A coupling's neighbours are the number of such pairs that an atom of its first site has, on average.", "With the same couplings, quantum spins S would have mean-field and Curie–Weiss temperatures (S + 1)/S times as large as these classical ones.", "The values leave out spin–orbit coupling.", "The remaining notes are on the crystal's structure and ground state.", "The magnetic orders were compared without spin–orbit coupling, which is strong on Ir, and can change which is lowest.", "r²SCAN can choose the wrong magnetic order, or give one to a crystal that really has none."], "caution": "Some of these results are doubtful; see the notes after them.", "structure": {"cell": {"a": 9.153, "b": 9.657, "c": 6.613, "beta": 90.58}, "sites": [["Sr", "4c", 0.1855, 0, 0.1335], ["Ca", "2a", 0, 0.3285, 0], ["Ca", "2a", 0, 0.6819, 0], ["Ca", "2b", 0, 0.1802, 0.5], ["Ca", "2b", 0, 0.5343, 0.5], ["Ca", "4c", 0.1826, 0.8577, 0.6359], ["Ir", "4c", 0.2469, 0.6812, 0.2536], ["O", "4c", 0.0639, 0.79, 0.3059], ["O", "4c", 0.0719, 0.0693, 0.7936], ["O", "4c", 0.1236, 0.5092, 0.1778], ["O", "4c", 0.1289, 0.3501, 0.6674], ["O", "4c", 0.2429, 0.751, 0.9609], ["O", "4c", 0.2484, 0.1201, 0.4559]], "relaxed_in": "r²SCAN", "starting_structure": "a calculated one from the Materials Project"}, "values": {"neel_temperature_K": null, "mean_field_temperature_K": 45, "curie_weiss_temperature_K": -23, "model_keeps_the_order": true, "magnon_bandwidth_meV": 32, "fastest_magnon_speed_km_per_s": 15, "slowest_magnon_speed_km_per_s": 1.1, "mean_spins_with_what_they_induce_μB": {"Ir": 1.0}, "chief_couplings": [{"pair": "Ir–Ir", "distance_Å": 5.6, "neighbours": 1, "spins": "opposed", "J_meV": -5.47}, {"pair": "Ir–Ir", "distance_Å": 5.75, "neighbours": 1, "spins": "opposed", "J_meV": -3.59}, {"pair": "Ir–Ir", "distance_Å": 5.83, "neighbours": 2, "spins": "parallel", "J_meV": 0.97}, {"pair": "Ir–Ir", "distance_Å": 5.88, "neighbours": 2, "spins": "parallel", "J_meV": 0.84}, {"pair": "Ir–Ir", "distance_Å": 6.61, "neighbours": 2, "spins": "parallel", "J_meV": -0.39}, {"pair": "Ir–Ir", "distance_Å": 6.65, "neighbours": 2, "spins": "opposed", "J_meV": 0.12}]}, "ground_state": {"method": "r²SCAN", "program": "dft", "energy_above_hull_meV_per_atom": 31, "magnetic_order": "antiferromagnetic", "kind_of_order_is_decided_in_this_method": false}, "notes_on_the_results": {"notes": ["They are fitted to E = −Σ J e·e over pairs of unit vectors, so a positive J favours parallel spins. There are 12 couplings, out to 9.3 Å, which take in those of longer bonds. Of the couplings, 6 are too small to tell from none, and taken as none. The fit misses the energies by 0.12 meV per spin, where those energies span 13 meV per spin. With only 7 of the couplings it misses by 0.14, so the others may be standing in for something else, and the results are rough.", "All of one atom's couplings add up to: Ir +11.7 meV. In such a sum each counts as positive where it favours this order. In the model, parallel spins lie 8.8 meV per spin above this order, with the structure held.", "In the model this order is stable against every small turn, so no spiral, canting or other order lies lower.", "In a classical Monte Carlo (UppASD) it orders at 22 K, against 45 K in mean field. In one direction the order has next to no stiffness, so the Monte Carlo's figure depends much on the shape of the sample that was simulated, and isn't given as a value.", "The remaining notes are on the crystal's structure and ground state.", "The ground state's band edges weren't searched for again with spin–orbit coupling, so its gap with that may be too wide.", "Without a U, the gap in r²SCAN of a compound with moments on an open d shell can be several times too narrow."]}, "run_times": {"this_property": ["r²SCAN single point, 21 runs (spin-polarised): from 24 s (22 atoms, 75 k-points) to 98 s (44 atoms, 36 k-points) on 16 vCPUs (AMD EPYC), summing to 20 min.", "UppASD, classical Heisenberg Monte Carlo temperature scan with the model's ground state and spin waves (4 spins and 20 couplings per cell, supercells of some thousands of spins): 32 s on 16 vCPUs (AMD EPYC).", "Together these used 5.5 vCPU-hours."]}}